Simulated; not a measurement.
{"formula": "CuAu3Al2", "space_group": "Imma", "property": "orbital make-up of the electronic states", "method": {"name": "r²SCAN, with Löwdin's projections of the states", "program": "our DFT code", "known_error": "In our tests on 61 crystals, our DFT code and VASP agreed within 0.05 eV on a centre and 1 point on a share nine times in ten, but another choice of orbitals often changes a share by 10 to 60% of itself, and typically moves a centre by 0.1 eV, or by 0.3 for an early metal's d and 0.7 for a metal's p."}, "notes": ["Our DFT code projects the states on free atoms' orbitals, made orthogonal by Löwdin's method, and our own script averages over energy, so counts and shares are approximate.", "A shell's centre is the mean energy of the middle 80% of its filled states, over all its element's atoms, and its marks are the means around their 10% and 90% points. Its count includes its share of the bonds, so a formally empty shell has one too.", "Energies are from the Fermi level, and states are counted down to −12 eV, or −17 for Al 3p. A shell may have gaps between its marks, so its centre is a mean and needn't be a level. Weight in a distant band can pull a mark far out, and the centre too.", "Densities of states are of both spins, and are converged to about 5%, except beside narrow peaks and in dips. Those at the Fermi level are averaged over about 0.1 eV, so beside a steep edge they take in its tail.", "These states are calculated without spin–orbit coupling, which would split Au 5d."], "caution": "Some of these results are doubtful; see the notes after them.", "structure": {"cell": {"a": 4.465, "b": 6.173, "c": 13.441}, "sites": [["Cu", "4e", 0, 0.25, 0.1693], ["Au", "4a", 0, 0, 0], ["Au", "8h", 0, 0.0045, 0.6657], ["Al", "4e", 0, 0.25, 0.4958], ["Al", "4e", 0, 0.25, 0.8332]], "relaxed_in": "r²SCAN", "starting_structure": "a calculated one from the Alexandria database"}, "values": {"filled_shells": {"Cu 3d": {"electrons_per_atom": 9.8, "centre_eV": -2.75, "lower_mark_eV": -4.4, "upper_mark_eV": -2.1}, "Au 5d": {"electrons_per_atom": 9.6, "centre_eV": -5.76, "lower_mark_eV": -7.3, "upper_mark_eV": -3.7}, "Al 3p": {"electrons_per_atom": 2.5, "centre_eV": -4.94, "lower_mark_eV": -9.0, "upper_mark_eV": -0.9}}, "states_at_the_fermi_level_per_eV_per_atom": 0.23, "mean_states_per_eV_per_atom_in_ranges_from_the_fermi_level": {"−1.5 to 0 eV": 0.28, "−0.3 to 0 eV": 0.24, "0 to 0.3 eV": 0.22, "0 to 1.5 eV": 0.25}, "shares_at_the_fermi_level_percent": {"Al 3p": 36, "Au 5d": 14, "Cu 3d": 5, "the rest": 44}, "states_at_the_fermi_level_per_eV_per_atom_of_its_element": {"Cu 3d": 0.074, "Au 5d": 0.065, "Al 3p": 0.25}}, "ground_state": {"method": "r²SCAN", "program": "our DFT code", "energy_above_hull_meV_per_atom": 57, "magnetic_order": "none"}, "notes_on_the_results": {"notes": ["Within 1.5 eV of the Fermi level the density of states, per eV and atom and averaged over about 0.1 eV, is highest (0.34) at −1.30 eV. Within 1.5 eV of the Fermi level it is lowest (0.22) at +0.15 eV.", "The rest of the states lies in shells that aren't named, such as most elements' outer s, or in no orbital, as between the atoms. At the Fermi level it is so large that the named shells are a poor description. Most metals' empty p shells aren't projected on, so their neighbours' counts and shares take in part of that weight."]}, "run_times": {"this_property": ["Our DFT code, r²SCAN single point with density of states (12 atoms, 9×9×9 k-mesh, 16×16×16 k-mesh for the density of states): 80 s on 16 vCPUs (Intel Xeon)."]}}